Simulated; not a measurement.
{"formula": "BaCo3O6", "space_group": "C2/m", "property": "altermagnetism and spin splitting", "method": {"name": "r²SCAN+U (U = 2.3 eV on Co)", "program": "dft", "known_error": "Its classing of a given order agreed with a second analysis for all 137 antiferromagnets in our tests, so it is as sure as the calculated order and structure."}, "notes": ["These values belong to the calculated collinear order, which may well not be the real one, and another order would have others.", "The remaining notes are on the crystal's structure and ground state.", "In our tests on oxides, the gap in r²SCAN with a U missed measured ones by 0.5 eV on average, and was about as often too wide as too narrow.", "r²SCAN+U can choose the wrong magnetic order, or give one to a crystal that really has none."], "values": {"is_altermagnet": false, "largest_spin_moment_within_a_sphere_μB": 1.04}, "structure": {"cell": {"a": 4.897, "b": 8.451, "c": 6.326, "beta": 103.55}, "sites": [["Ba", "2a", 0, 0, 0], ["Co", "2d", 0, 0.5, 0.5], ["Co", "4h", 0, 0.1674, 0.5], ["O", "4i", 0.2199, 0, 0.6576], ["O", "8j", 0.2128, 0.3347, 0.6595]], "relaxed_in": "r²SCAN+U (U = 2.3 eV on Co)", "starting_structure": "a guess, made by putting other elements into another crystal's structure, and relaxing or resizing it with learned potentials"}, "ground_state": {"method": "r²SCAN+U", "program": "dft", "energy_above_hull_meV_per_atom": 0, "magnetic_order": "antiferromagnetic"}, "notes_on_the_results": {"notes": ["In the calculated order, spins are opposed in 2/3 of the Co1–Co1 pairs at 4.89 Å and in none at 6.33 Å. An element's sites are numbered as they come in the structure. The real crystal's pattern can be another.", "It isn't an altermagnet, since a translation takes one spin's atoms to the other's, which makes the two spins' bands the same at every k-point. None of the orders that were searched is one."]}}